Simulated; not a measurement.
{"series": "Ions by the loss of F from RhF₃₋ₙClₙ, in the gas", "what_changes": "the number of F ligands that Cl replaces, n", "about": "These values are gathered from the members' own records, and the series may have further members that aren't given here. A pair of members is compared in the methods that have both. The methods disagree on it if two put it in opposite orders, each by more than any stated margin, and it's otherwise too close to tell if one is within that margin. Signs are counted likewise. A percentage is null where the mean size is within the margin. Agreement between methods doesn't show that they're right.", "quantities": [{"quantity": "the threshold at 0 K of dissociative attachment, with the electron on what is lost, in eV", "methods_and_checks": ["A threshold is the least energy that an electron has to bring for the parts at rest, with no barrier or resonance calculated, and a negative one means that the step gives out energy. Single points in PySCF, in a triple-zeta basis with diffuse functions (quadruple zeta for CCSD(T)), on ωB97X-D3(BJ) structures, with a shared spin–orbit shift and, unless the value is vertical, zero-point energy. A member may never have been made. Each ion has the lowest form that any start reached. Other isomers weren't searched for, and may lie lower. Thresholds of attachment aren't checked against measurements."], "members": [{"member": "e⁻ + RhF3 → RhF2 + F⁻", "ωB97M-V": -0.94, "PBE0-D3(BJ)": -0.7, "r²SCAN-D4": -0.19, "B2GP-PLYP-D3(BJ)": -0.89, "CCSD(T)": -0.83}, {"member": "e⁻ + RhF2Cl → RhFCl + F⁻", "ωB97M-V": -0.59, "PBE0-D3(BJ)": -0.35, "r²SCAN-D4": 0.13, "B2GP-PLYP-D3(BJ)": -0.47, "CCSD(T)": -0.45}, {"member": "e⁻ + RhFCl2 → RhCl2 + F⁻", "ωB97M-V": -0.61, "PBE0-D3(BJ)": -0.37, "r²SCAN-D4": 0.05, "B2GP-PLYP-D3(BJ)": -0.44, "CCSD(T)": -0.44}], "agreement": {"margin": 0.05, "all methods": {"on_each_member's_sign": {"agree": 1, "disagree": 1, "too_close_to_tell": 1}, "on_each_pair's_order": {"agree": 2, "disagree": 0, "too_close_to_tell": 1}}, "PBE0-D3(BJ) against ωB97M-V": {"on_each_member's_sign": {"agree": 3, "disagree": 0}, "on_each_pair's_order": {"agree": 2, "disagree": 0, "too_close_to_tell": 1}, "mean_difference": 0.24, "mean_absolute_difference_as_percent_of_the_mean_size": 33.6, "mean_absolute_difference_in_changes_between_members_as_percent_of_their_mean_size": 0.0}, "r²SCAN-D4 against ωB97M-V": {"on_each_member's_sign": {"agree": 1, "disagree": 1, "too_close_to_tell": 1}, "on_each_pair's_order": {"agree": 2, "disagree": 0, "too_close_to_tell": 1}, "mean_difference": 0.71, "mean_absolute_difference_as_percent_of_the_mean_size": 99.5, "mean_absolute_difference_in_changes_between_members_as_percent_of_their_mean_size": 25.7}, "B2GP-PLYP-D3(BJ) against ωB97M-V": {"on_each_member's_sign": {"agree": 3, "disagree": 0}, "on_each_pair's_order": {"agree": 2, "disagree": 0, "too_close_to_tell": 1}, "mean_difference": 0.113, "mean_absolute_difference_as_percent_of_the_mean_size": 15.9, "mean_absolute_difference_in_changes_between_members_as_percent_of_their_mean_size": 34.3}, "CCSD(T) against ωB97M-V": {"on_each_member's_sign": {"agree": 3, "disagree": 0}, "on_each_pair's_order": {"agree": 2, "disagree": 0, "too_close_to_tell": 1}, "mean_difference": 0.14, "mean_absolute_difference_as_percent_of_the_mean_size": 19.6, "mean_absolute_difference_in_changes_between_members_as_percent_of_their_mean_size": 17.1}}}, {"quantity": "the threshold at 0 K of dissociative ionisation, in eV", "methods_and_checks": ["A threshold is the least energy that an electron has to bring for the parts at rest, with no barrier or resonance calculated, and a negative one means that the step gives out energy. Single points in PySCF, in a triple-zeta basis with diffuse functions (quadruple zeta for CCSD(T)), on ωB97X-D3(BJ) structures, with a shared spin–orbit shift and, unless the value is vertical, zero-point energy. A member may never have been made. Each ion has the lowest form that any start reached. Other isomers weren't searched for, and may lie lower. The check that follows covers only the members that are marked as within it. On 16 measured thresholds of dissociative ionisation (of halomethanes, three hydrides and three carbonyls), ωB97M-V is off by a mean of 0.25 eV (2.1%), which passes the limit of 3% that was set beforehand, as do its trends."], "members": [{"member": "e⁻ + RhF3 → RhF2⁺ + F + 2 e⁻", "ωB97M-V": 13.18, "PBE0-D3(BJ)": 13.21, "r²SCAN-D4": 13.59, "B2GP-PLYP-D3(BJ)": 13.23, "CCSD(T)": 13.34}, {"member": "e⁻ + RhF2Cl → RhFCl⁺ + F + 2 e⁻", "note": "The methods disagree on the spin of RhFCl⁺: the quintet is lower in r²SCAN-D4, by up to 0.16 eV. The relaxed RhFCl⁺ is taken as the triplet in every method.", "ωB97M-V": 13.33, "PBE0-D3(BJ)": 13.31, "r²SCAN-D4": 13.64, "B2GP-PLYP-D3(BJ)": 13.32, "CCSD(T)": 13.45}, {"member": "e⁻ + RhFCl2 → RhCl2⁺ + F + 2 e⁻", "note": "The methods disagree on the spin of RhCl2⁺: the triplet is lower in ωB97M-V, by up to 0.05 eV. The relaxed RhCl2⁺ is taken as the quintet in every method.", "ωB97M-V": 13.07, "PBE0-D3(BJ)": 12.85, "r²SCAN-D4": 13.02, "B2GP-PLYP-D3(BJ)": 12.82, "CCSD(T)": 13.02}], "agreement": {"margin": 0.05, "all methods": {"on_each_member's_sign": {"agree": 3, "disagree": 0}, "on_each_pair's_order": {"agree": 2, "disagree": 0, "too_close_to_tell": 1}}, "PBE0-D3(BJ) against ωB97M-V": {"on_each_member's_sign": {"agree": 3, "disagree": 0}, "on_each_pair's_order": {"agree": 3, "disagree": 0}, "mean_difference": -0.07, "mean_absolute_difference_as_percent_of_the_mean_size": 0.7, "mean_absolute_difference_in_changes_between_members_as_percent_of_their_mean_size": 96.2}, "r²SCAN-D4 against ωB97M-V": {"on_each_member's_sign": {"agree": 3, "disagree": 0}, "on_each_pair's_order": {"agree": 2, "disagree": 0, "too_close_to_tell": 1}, "mean_difference": 0.223, "mean_absolute_difference_as_percent_of_the_mean_size": 1.9, "mean_absolute_difference_in_changes_between_members_as_percent_of_their_mean_size": 176.9}, "B2GP-PLYP-D3(BJ) against ωB97M-V": {"on_each_member's_sign": {"agree": 3, "disagree": 0}, "on_each_pair's_order": {"agree": 3, "disagree": 0}, "mean_difference": -0.07, "mean_absolute_difference_as_percent_of_the_mean_size": 0.8, "mean_absolute_difference_in_changes_between_members_as_percent_of_their_mean_size": 115.4}, "CCSD(T) against ωB97M-V": {"on_each_member's_sign": {"agree": 3, "disagree": 0}, "on_each_pair's_order": {"agree": 3, "disagree": 0}, "mean_difference": 0.0767, "mean_absolute_difference_as_percent_of_the_mean_size": 0.8, "mean_absolute_difference_in_changes_between_members_as_percent_of_their_mean_size": 80.8}}}, {"quantity": "the threshold at 0 K of dissociative attachment, with the electron on what remains, in eV", "methods_and_checks": ["A threshold is the least energy that an electron has to bring for the parts at rest, with no barrier or resonance calculated, and a negative one means that the step gives out energy. Single points in PySCF, in a triple-zeta basis with diffuse functions (quadruple zeta for CCSD(T)), on ωB97X-D3(BJ) structures, with a shared spin–orbit shift and, unless the value is vertical, zero-point energy. A member may never have been made. Each ion has the lowest form that any start reached. Other isomers weren't searched for, and may lie lower. Thresholds of attachment aren't checked against measurements."], "members": [{"member": "e⁻ + RhF3 → RhF2⁻ + F", "ωB97M-V": -0.11, "PBE0-D3(BJ)": 0.1, "r²SCAN-D4": 0.54, "B2GP-PLYP-D3(BJ)": -0.17, "CCSD(T)": -0.15}, {"member": "e⁻ + RhF2Cl → RhFCl⁻ + F", "ωB97M-V": -0.2, "PBE0-D3(BJ)": 0.07, "r²SCAN-D4": 0.51, "B2GP-PLYP-D3(BJ)": -0.13, "CCSD(T)": -0.11}, {"member": "e⁻ + RhFCl2 → RhCl2⁻ + F", "ωB97M-V": -0.65, "PBE0-D3(BJ)": -0.33, "r²SCAN-D4": 0.15, "B2GP-PLYP-D3(BJ)": -0.54, "CCSD(T)": -0.48}], "agreement": {"margin": 0.05, "all methods": {"on_each_member's_sign": {"agree": 0, "disagree": 3}, "on_each_pair's_order": {"agree": 2, "disagree": 0, "too_close_to_tell": 1}}, "PBE0-D3(BJ) against ωB97M-V": {"on_each_member's_sign": {"agree": 1, "disagree": 2}, "on_each_pair's_order": {"agree": 2, "disagree": 0, "too_close_to_tell": 1}, "mean_difference": 0.267, "mean_absolute_difference_as_percent_of_the_mean_size": 83.3, "mean_absolute_difference_in_changes_between_members_as_percent_of_their_mean_size": 20.4}, "r²SCAN-D4 against ωB97M-V": {"on_each_member's_sign": {"agree": 0, "disagree": 3}, "on_each_pair's_order": {"agree": 2, "disagree": 0, "too_close_to_tell": 1}, "mean_difference": 0.72, "mean_absolute_difference_as_percent_of_the_mean_size": 225.0, "mean_absolute_difference_in_changes_between_members_as_percent_of_their_mean_size": 27.8}, "B2GP-PLYP-D3(BJ) against ωB97M-V": {"on_each_member's_sign": {"agree": 3, "disagree": 0}, "on_each_pair's_order": {"agree": 2, "disagree": 0, "too_close_to_tell": 1}, "mean_difference": 0.04, "mean_absolute_difference_as_percent_of_the_mean_size": 25.0, "mean_absolute_difference_in_changes_between_members_as_percent_of_their_mean_size": 31.5}, "CCSD(T) against ωB97M-V": {"on_each_member's_sign": {"agree": 3, "disagree": 0}, "on_each_pair's_order": {"agree": 2, "disagree": 0, "too_close_to_tell": 1}, "mean_difference": 0.0733, "mean_absolute_difference_as_percent_of_the_mean_size": 31.3, "mean_absolute_difference_in_changes_between_members_as_percent_of_their_mean_size": 38.9}}}]}